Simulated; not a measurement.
{"formula": "NdBiO4", "space_group": "P2/c", "property": "electric field gradients and quadrupole couplings", "method": {"name": "r²SCAN", "program": "our DFT code", "known_error": "In our tests on 74 crystals, 83 quadrupole couplings of various elements lay typically 10% from the measured ones, and within 25% four times in five, though small ones can be far off."}, "notes": ["The gradients are for atoms at rest. Vzz is the tensor's principal value of largest size. A coupling is the size of eQVzz/h, for the isotope's tabulated quadrupole moment Q (Stone, IAEA, INDC(NDS)-0833, 2021, and for Bi arXiv:2503.19488). A site's number counts its element's sites in the structure's order. The gradients are calculated with harder PAW data than usual, which can change the gradients at elements other than Bi by about a tenth.", "Spin–orbit coupling is left out, which can move the gradients at and beside Bi. In our tests it moved some heavy elements' by next to nothing, and Bi's in Bi₂Se₃ by over half.", "Any hyperfine field from the 4f moments of Nd is left out.", "The remaining notes are on the crystal's structure and ground state.", "Nd is calculated as trivalent, with its 4f electrons held in the core, so their moment and levels are left out. Its PAW file is pslibrary's, regenerated with an added f projector that was set by agreement with VASP.", "The gap in r²SCAN is typically 20 to 30% too narrow, by our tests.", "The ground state's values with spin–orbit coupling are our DFT code's without it, plus the changes that VASP finds in r²SCAN, since our DFT code can't add it with our PAW files that hold 4f electrons in the core."], "values": {"sites": {"Nd": {"Vzz_1e21_V_per_m2": null}, "Bi": {"Vzz_1e21_V_per_m2": -20.9, "asymmetry": 0.17, "Vzz_axis": "at 47° to its shortest bond (to O)", "isotope": "209Bi", "quadrupole_coupling_size_MHz": 213, "highest_NQR_line_MHz": 35.5}, "O1": {"Vzz_1e21_V_per_m2": 13.5, "asymmetry": 0.03, "isotope": "17O", "quadrupole_coupling_size_MHz": 8.34, "highest_NQR_line_MHz": 2.5}, "O2": {"Vzz_1e21_V_per_m2": 9.67, "asymmetry": 0.5, "isotope": "17O", "quadrupole_coupling_size_MHz": 5.98, "highest_NQR_line_MHz": 1.72}}}, "structure": {"cell": {"a": 5.391, "b": 5.678, "c": 5.611, "beta": 95.4}, "sites": [["Nd", "2e", 0, 0.2315, 0.25], ["Bi", "2f", 0.5, 0.7012, 0.25], ["O", "4g", 0.2489, 0.0713, 0.5868], ["O", "4g", 0.262, 0.4477, 0.9829]], "relaxed_in": "r²SCAN", "starting_structure": "a calculated one from the Open Quantum Materials Database"}, "ground_state": {"method": "r²SCAN", "program": "our DFT code", "energy_above_hull_meV_per_atom": 6, "magnetic_order_without_4f_moments": "none"}, "notes_on_the_results": {"notes": ["In 10²¹ V/m², Vzz comes out as −5.94 (asymmetry 0.40) at Nd. That isn't given as a value, since the 4f electrons are frozen as a round shell, which leaves out their own gradient.", "By Löwdin's projections, Bi's p orbital along the axis of Vzz holds 0.57 electrons, and the two across it 0.55 each on average. These counts move charge from anions to cations, so they compare only between sites with like neighbours, and to about 0.03 electron. In our tests an imbalance of under 0.2 electron followed the gradient poorly.", "The remaining notes are on the crystal's structure and ground state.", "The crystal lies 6 meV per atom above another structure of this formula, one built by analogy with a form of PrBiO₄, in space group P2_1/c."]}, "run_times": {"this_property": ["Our DFT code, r²SCAN single point with electric field gradients (12 atoms, 224 k-points, 800 eV cutoff): 47 s on 4 vCPUs (Intel Xeon).", "Our DFT code, r²SCAN single point (12 atoms, 224 k-points): 34 s on 4 vCPUs (Intel Xeon).", "Together these used 5.4 vCPU-minutes."]}}